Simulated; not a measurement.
{"formula": "LaCoNiP2", "space_group": "I-4m2", "property": "electric field gradients and quadrupole couplings", "method": {"name": "r²SCAN", "program": "our DFT code", "known_error": "In our tests on 74 crystals, none a known magnet or with a U, 83 quadrupole couplings lay typically 10% from the measured ones, but small ones can be far off, and in four salts with nearly degenerate d orbitals Fe's Mössbauer splittings were mostly 1.6 to 3 times too large."}, "notes": ["The gradients are for atoms at rest. Vzz is the tensor's principal value of largest size. A coupling is the size of eQVzz/h, for the isotope's tabulated quadrupole moment Q (Stone, IAEA, INDC(NDS)-0833, 2021).", "The gradient at Ni is less sure than the known error says. In our repeats of gradients over 0.3 × 10²¹ V/m² that passed our other checks, our DFT code's and VASP's sizes differed by over a quarter at 17 of 48 sites of Ni and 12 of 44 of Ir, against 4% of all others.", "The gradients are those of the magnetic state, whose order, uneven filling of the orbitals or slight distortion can give a site a gradient or an asymmetry that the structure's symmetry forbids. Where it makes a site's atoms differ, the largest is given. An NQR line leaves out the hyperfine field of that order, which would split it.", "The remaining notes are on the crystal's structure and ground state.", "r²SCAN puts the magnetic metals Cr, Fe and Co too low in energy beside many of their compounds, so one that has been made can seem unstable, most of all where that element is among its competing phases.", "r²SCAN can give a metal moments that are too large, or that the real one lacks, and can choose the wrong order."], "caution": "Some of these results are doubtful; see the notes after them.", "structure": {"cell": {"a": 3.809, "c": 11.115}, "sites": [["La", "2a", 0, 0, 0], ["Co", "2c", 0, 0.5, 0.25], ["Ni", "2d", 0, 0.5, 0.75], ["P", "4e", 0, 0, 0.3554]], "relaxed_in": "r²SCAN", "starting_structure": "a calculated one from the Alexandria database"}, "values": {"sites": {"La": {"Vzz_1e21_V_per_m2": -0.7, "asymmetry": 0.0, "isotope": "139La", "quadrupole_coupling_size_MHz": 3.49, "highest_NQR_line_MHz": 0.747}, "Co": {"Vzz_1e21_V_per_m2": -2.98, "asymmetry": 0.0, "Vzz_axis": "along c", "isotope": "59Co", "quadrupole_coupling_size_MHz": 30.2, "highest_NQR_line_MHz": 6.48}, "Ni": {"Vzz_1e21_V_per_m2": -2.0, "asymmetry": 0.0, "isotope": "61Ni", "quadrupole_coupling_size_MHz": 7.83, "highest_NQR_line_MHz": 3.92}, "P": {"Vzz_1e21_V_per_m2": 1.51, "asymmetry": 0.17}}}, "ground_state": {"method": "r²SCAN", "program": "our DFT code", "energy_above_hull_meV_per_atom": 10, "magnetic_order": "ferromagnetic"}, "notes_on_the_results": {"notes": ["By Löwdin's projections, Co's d orbitals hold 7.88 electrons, and dxy + dx²−y² − (dxz + dyz)/2 − dz² is −0.17, with z along the axis of Vzz. These counts move charge from anions to cations, so they compare only between sites with like neighbours, and to about 0.03 electron. A positive imbalance makes Vzz more positive, but uneven p orbitals, which aren't counted, often outweigh it.", "At La, Ni and P, a coarser mesh of k-points may change the gradient by up to a quarter, or by 0.04 × 10²¹ V/m² where it is small."]}, "run_times": {"this_property": ["Our DFT code, r²SCAN single point with electric field gradients (5 atoms, 5,400 k-points, spin-polarised): 69 s on 16 vCPUs (AMD EPYC).", "Our DFT code, r²SCAN single point with electric field gradients (5 atoms, 2,304 k-points, spin-polarised): 1.8 min on 4 vCPUs (AMD EPYC).", "Our DFT code, r²SCAN single point (5 atoms, 1,200 k-points, spin-polarised): 57 s on 4 vCPUs (AMD EPYC).", "Together these used 29 vCPU-minutes."]}}